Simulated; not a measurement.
{"formula": "Na2NpSnS4", "space_group": "P2/m", "property": "orbital make-up of the electronic states", "method": {"name": "r²SCAN, with Löwdin's projections of the states", "program": "our DFT code", "known_error": "In our tests on 61 crystals, our DFT code and VASP agreed within 0.05 eV on a centre and 1 point on a share nine times in ten, but another choice of orbitals often changes a share by 10 to 60% of itself, and typically moves a centre by 0.1 eV, or by 0.3 for an early metal's d and 0.7 for a metal's p."}, "notes": ["Our DFT code projects the states on free atoms' orbitals, made orthogonal by Löwdin's method, and our own script averages over energy, so counts and shares are approximate.", "A shell's centre is the mean energy of the middle 80% of its filled states, over all its element's atoms, and its marks are the means around their 10% and 90% points. Its count includes its share of the bonds, so a formally empty shell has one too.", "Energies are from the valence-band top, and states are counted down to −12 eV, or −17 for Np 6d, Sn 5s, Sn 5p and S 3p. A shell may have gaps between its marks, so its centre is a mean and needn't be a level. Weight in a distant band can pull a mark far out, and the centre too.", "In reality the 5f states of Np are much changed by spin–orbit coupling and by correlation, which are left out, so their figures are only a rough guide.", "The shares of the highest filled and the lowest empty state are means over any states that are degenerate with them. Those within 0.3 eV can differ, since a flatter band nearby can outweigh that state.", "The rest of the states lies in shells that aren't named, such as most elements' outer s, or in no orbital, as between the atoms. Most metals' empty p shells aren't projected on, so their neighbours' counts and shares take in part of that weight.", "The d shell of Np is wide enough to take in part of the neighbours' states, so its weight in the filled states can be too high.", "These states are calculated without spin–orbit coupling, which would split Sn 5p.", "The remaining notes are on the crystal's structure and ground state.", "A partly filled 5f shell has several states in r²SCAN, and a calculation can end in one that is up to 0.1 eV per atom above the lowest, with another gap and another ranking of the magnetic orders.", "The ground state's moments on neptunium are the spins alone, without the orbital moments that spin–orbit coupling brings. The real moments on neptunium, and their order, may be quite different, or they may vanish.", "r²SCAN puts the filled 5f levels of neptunium too high and the empty ones too low, so the real gap may be much wider than r²SCAN's.", "r²SCAN can choose the wrong magnetic order, or give one to a crystal that really has none."], "values": {"filled_shells": {"Np 6d": {"electrons_per_atom": 2.3, "centre_eV": null, "lower_mark_eV": null, "upper_mark_eV": -1.6}, "Np 5f": {"electrons_per_atom": 3.9, "centre_eV": -1.45, "lower_mark_eV": -2.7, "upper_mark_eV": -0.8}, "Sn 5s": {"electrons_per_atom": 1.9, "centre_eV": -5.15, "lower_mark_eV": -8.7, "upper_mark_eV": -0.4}, "Sn 5p": {"electrons_per_atom": 1.6, "centre_eV": null, "lower_mark_eV": null, "upper_mark_eV": -2.5}, "S 3p": {"electrons_per_atom": 4.7, "centre_eV": -2.91, "lower_mark_eV": -4.4, "upper_mark_eV": -1.6}}, "shares_within_0.3_eV_of_the_valence_band_top_percent": {"S 3p": 46, "Sn 5s": 25, "Np 5f": 19, "Np 6d": 5, "Sn 5p": 1, "the rest": 4}, "shares_within_0.3_eV_of_the_conduction_band_bottom_percent": {"Np 5f": 79, "S 3p": 13, "Np 6d": 2, "Sn 5s": 1, "Sn 5p": 1, "the rest": 3}, "shares_of_the_highest_filled_state_percent": {"S 3p": 48, "Sn 5s": 24, "Np 5f": 23, "the rest": 5}, "shares_of_the_lowest_empty_state_percent": {"Np 5f": 80, "S 3p": 10, "Np 6d": 5, "Sn 5s": 2, "Sn 5p": 1, "the rest": 2}}, "structure": {"cell": {"a": 6.904, "b": 4.053, "c": 7.175, "beta": 109.34}, "sites": [["Na", "1a", 0, 0, 0], ["Na", "1f", 0, 0.5, 0.5], ["Np", "1e", 0.5, 0.5, 0], ["Sn", "1g", 0.5, 0, 0.5], ["S", "2m", 0.272, 0, 0.7682], ["S", "2n", 0.2717, 0.5, 0.2354]], "relaxed_in": "r²SCAN", "starting_structure": "a calculated one from the Alexandria database"}, "ground_state": {"method": "r²SCAN", "program": "our DFT code", "energy_above_hull_meV_per_atom": 37, "magnetic_order": "antiferromagnetic"}, "notes_on_the_results": {"notes": ["Part of Np 6d lies far down, among the s bands, which pull its lower mark down to −12.8 eV, and can pull its centre too, which comes out at −4.99 eV, so neither is given as a value.", "Part of Sn 5p lies far down, among the s bands, which pull its lower mark down to −12.6 eV, and can pull its centre too, which comes out at −4.83 eV, so neither is given as a value."]}, "run_times": {"this_property": ["Our DFT code, r²SCAN single point with density of states (16 atoms, 84 k-points, 490-point k-mesh for the density of states, spin-polarised): 99 s on 16 vCPUs (Intel Xeon)."]}}